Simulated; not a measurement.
{"fragment": "Zr(CH3NCH2)(N(CH3)2)2Cp", "formula": "ZrC11H22N3", "abbreviations": {"Cp": "cyclopentadienyl, C5H5"}, "face": "D0₂₃-ZrAl₃(110)", "about": "Part of a network of reactions for the thermal atomic layer deposition of ZrAl3 on itself. The slab was cut from the crystal at rev-vdW-DF2's lattice (a = 4.007, c = 17.296 Å), and is 8.6 Å thick, with its lowest 57% of atoms held and Al outermost. In rev-vdW-DF2 it had the lowest surface energy of 26 endings of 5 low-index faces that aren't polar, each in its smallest cell, at chemical potentials midway between those of the film's equilibria with its two neighbouring solids. In rev-vdW-DF2's tests of this slab with Cl, CO and an adatom, a finer k-mesh than the energies' moved an energy of adsorption by up to 0.03 eV (1.9%), a wider cell (where the site was the same) by 0.01 eV (0.7%), and more held layers by 0.05 eV (3.6%), where the percentages are of those energies' mean size. The film is taken to be this form of the crystal, though it may grow in another, or be amorphous.", "method": "Plane-wave PAW DFT. rev-vdW-DF2 made the structures and vibrations, from starts that learned potentials proposed, and r²SCAN+rVV10, optB88-vdW and RPBE are single points on those structures. optB88-vdW is close kin to rev-vdW-DF2, so their agreement shows little, and RPBE has no dispersion, so it binds large fragments too weakly. A star marks what is adsorbed. Each fragment is alone in its cell on a clean face, where a film that grows is crowded and rough. Energies are electronic, with no zero-point energy unless they say so. The slab is Al110Zr30, with its lowest 80 atoms held, in a cell of 2.45 nm² by 27.5 Å, with a dipole correction. Its k-mesh is 2×2 shifted for structures and 2×2 shifted for energies, which are extrapolated from a Gaussian smearing of 0.2 eV. Each energy had a search for lower electronic states. rev-vdW-DF2's also tested for a magnet, and the other methods have spin only where it found one. Free molecules and solids were relaxed in rev-vdW-DF2 too, in cells and meshes of their own, and each method has one cutoff for them and the slab. Atoms count as bonded within 1.22 times the sum of their covalent radii plus 0.1 Å, and hollows of different stacking aren't told apart. Wavenumbers are with the slab held still, so by the reduced mass the stretch of a bond to one of its atoms is too low, by up to about half where that atom is much the lighter.", "search": "The learned potential PET-MAD relaxed 112 starts, which were made by docking it at random sites. It then tried 96 changes to the lowest. Another learned potential relaxed 144 more starts. DFT relaxed 4 of the proposed structures.", "known_errors": ["Against 9 binding energies of H, O and small molecules on Ru, Rh and Ir, derived from measurements, the mean absolute error was 0.33 eV (29% of the mean size) in rev-vdW-DF2, 0.49 (43%) in r²SCAN+rVV10, 0.33 (29%) in optB88-vdW and 0.29 (25%) in RPBE. In rev-vdW-DF2, all of them were too strong. RPBE's error is mostly that of NH₃ and two alkanes, which it binds too weakly or not at all. In rev-vdW-DF2, 7 differences between them of over 0.2 eV (0.61 on average) were 25% off, and 100% had the right sign. So rev-vdW-DF2 missed our pass mark (0.2 eV and 25%, with differences under 50% off and 85% right in sign). Trends between faces are barely tested. No measured case had a halogen, a precursor or a large ligand, or was on Mo or a compound.", "In all 26 whole reactions that were checked against tabulated enthalpies (of metal halides, carbonyls and RuO₄), all four methods put the way from the gaseous precursor to the film too far uphill, by a mean 1.6 to 1.9 eV a molecule (47% to 57% of the mean size). Their spread doesn't show this error, and how it's shared among the steps is unknown.", "A random 75 early fragments were searched again, about three times as hard and from another seed. In rev-vdW-DF2 that found a state over 0.1 eV lower (3% of a mean formation energy) in 6 of them, by at most 0.8 eV. The larger ones among them had had about 50 to 65 starts on PET-MAD, where later ones have 112."], "first_starts_that_became_something_else_on_PET-MAD": {"Zr(CH3NCH2)(N(CH3)2)(Cp)* + N(CH3)2*": 8, "Zr(N(CH3)2)2(Cp)* + CH3NCH2*": 1, "Zr(CH3NCH2)(N(CH3)2)* + (Cp)* + N(CH3)2*": 1, "Zr(CH3NCH2)(N(CH3)2)2* + (Cp)*": 1, "others": 1}, "formation_energy_eV": {"reaction": "Zr(solid) + 11 CH4(g) + 3 NH3(g) → Zr(CH3NCH2)(N(CH3)2)2(Cp)* + 15.5 H2(g)", "rev-vdW-DF2": 7.18, "r²SCAN+rVV10": 8.27, "optB88-vdW": 6.75, "RPBE": 11.81, "range": "5.06 eV, 60% of their mean size (1.52 eV without RPBE)", "signs": "agree"}, "in_rev-vdW-DF2": {"bonded": "Zr to 2 Al; C to 1 Al; N to 1 Al (×3)", "bonds_to_the_slab_Å": {"Zr1–Al(s)": [3.08, 3.45], "C2–Al(s)": [2.08], "N5–Al(s)": [2.0], "N14–Al(s)": [2.05], "N23–Al(s)": [2.06]}, "own_bonds_Å": {"Zr1–C2": 2.88, "Zr1–N5": 2.17, "C2–N5": 1.49, "N5–C6": 1.47, "Zr1–N14": 2.33, "C10–N14": 1.48, "N14–C15": 1.48, "Zr1–N23": 2.41, "C19–N23": 1.49, "N23–C24": 1.49, "Zr1–C28": 2.58, "Zr1–C30": 2.57, "C28–C30": 1.42, "Zr1–C32": 2.58, "C30–C32": 1.41, "Zr1–C34": 2.59, "C32–C34": 1.42, "Zr1–C36": 2.6, "C28–C36": 1.41, "C34–C36": 1.41}, "bader_charge_e": -1.45, "bader_charges_e": {"Zr1": 1.99, "C2": -0.32, "N5": -1.37, "C6": 0.31, "C10": 0.26, "N14": -1.33, "C15": 0.29, "C19": 0.27, "N23": -1.32, "C24": 0.28, "C28": -0.14, "C30": -0.14, "C32": -0.14, "C34": -0.14, "C36": -0.11}, "work_function_eV": {"clean": 4.21, "with_it": 3.36}, "largest_move_of_a_slab_atom_Å": 0.32, "poses_and_their_eV_above_it_on_the_structures_mesh": [["Zr to 2 Al; C to 1 Al; N to 1 Al (×3)", 0.0], ["Zr to 2 Al; C to 1 Al; N to 1 Al (×2)", 0.22], ["Zr to 2 Al; C to 1 Al; N to 1 Al (×3)", 0.35], ["Zr to 2 Al; C to 1 Al; N to 1 Al (×3)", 0.41]], "structure_Å": "Zr1 0.00 0.00 2.49; C2 2.76 -0.47 1.79; H3 2.09 -1.36 1.65; H4 3.32 -0.61 2.73; N5 1.93 0.77 1.85; C6 2.69 1.90 2.38; H7 3.62 2.05 1.79; H8 2.10 2.82 2.31; H9 2.99 1.73 3.43; C10 -2.70 1.55 2.42; H11 -3.38 2.38 2.14; H12 -2.90 1.30 3.48; H13 -2.99 0.69 1.79; N14 -1.29 1.92 2.18; C15 -1.01 3.16 2.94; H16 0.03 3.48 2.79; H17 -1.20 3.04 4.02; H18 -1.67 3.97 2.58; C19 -2.16 -2.38 2.41; H20 -2.65 -3.24 1.90; H21 -2.25 -2.55 3.49; H22 -2.75 -1.48 2.16; N23 -0.74 -2.24 1.99; C24 -0.02 -3.39 2.60; H25 1.06 -3.32 2.41; H26 -0.38 -4.34 2.17; H27 -0.19 -3.43 3.69; C28 0.55 1.11 4.75; H29 0.81 2.16 4.75; C30 -0.75 0.56 4.88; H31 -1.67 1.12 5.04; C32 -0.65 -0.85 4.84; H33 -1.47 -1.55 4.96; C34 0.73 -1.18 4.68; H35 1.16 -2.17 4.63; C36 1.46 0.03 4.64; H37 2.54 0.10 4.55; Al(s) -1.01 2.37 0.20; Al(s) 1.37 1.09 -0.04; Al(s) 3.94 -0.57 0.08; Al(s) -0.73 -2.51 -0.05"}, "run_times": ["a search for a fragment's poses with the learned potential PET-MAD (177 atoms): 1,546 s on 16 vCPUs (AMD EPYC).", "relaxations with a learned potential, and not DFT (177 atoms): 60 s on one shared H100.", "rev-vdW-DF2 relaxation of a slab, 5 runs (140 to 177 atoms): 65 to 2,259 s each on 16 vCPUs (AMD EPYC, Intel Xeon).", "rev-vdW-DF2 single point on a slab, with a search for lower electronic states, 3 runs (140 to 177 atoms): 54 to 376 s each on 16 vCPUs (AMD EPYC).", "r²SCAN+rVV10 single point on a slab, with a search for lower electronic states, 2 runs (140 to 177 atoms): 237 to 318 s each on 16 vCPUs (AMD EPYC, Intel Xeon).", "optB88-vdW single point on a slab, with a search for lower electronic states, 2 runs (140 to 177 atoms): 76 to 87 s each on 16 vCPUs (AMD EPYC, Intel Xeon).", "RPBE single point on a slab, with a search for lower electronic states, 2 runs (140 to 177 atoms): 33 to 92 s each on 16 vCPUs (AMD EPYC, Intel Xeon).", "rev-vdW-DF2 force constants of an adsorbate by finite differences in the DFT code, 7 runs (177 atoms): 970 to 3,593 s each on 16 vCPUs (AMD EPYC, Intel Xeon)."]}